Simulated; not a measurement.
{"formula": "YPdAs", "space_group": "Pnma", "property": "Seebeck coefficient against doping and temperature", "of": {"carriers": "holes"}, "method": {"name": "Boltzmann equation at a constant relaxation time, on r²SCAN's bands with spin–orbit coupling", "program": "The DFT code and BoltzTraP2 26.3.1", "known_error": "In our tests on six undoped semimetals at 300 K, it had the wrong sign in four, and missed the measured coefficients by 9 to 177 μV/K. In later tests with the DFT code on ScAs and WSi₂, whose bands overlap by over 1 eV, it had the right signs, and missed their small coefficients by up to 7 μV/K. In our tests on 18 doped crystals with gaps under 1 eV in r²SCAN, it missed 76 measured coefficients by 24 μV/K in the median, and nine in ten by under 100."}, "notes": ["BoltzTraP2 interpolated the bands from 546 k-points that symmetry leaves distinct, and misses further points near the edges by about 1 meV.", "Each mass is that of one parabolic band with as many holes and the same conductivity or Seebeck coefficient. Those are of the holes alone, and count the undoped crystal's own among them.", "The values without an axis are for grains of all orientations side by side.", "While one sign of carrier conducts, the coefficient depends on how the relaxation time changes with energy, and not on its length. The second set of values has scattering in proportion to the density of states, which in doped crystals missed measurements by more, nearly always falling short, and sometimes had the wrong sign.", "Doping only moves the Fermi level in the static crystal's bands, which is crude at 10²¹ per cm³. Phonon drag and polarons are left out, and whether the crystal can be so doped or so heated isn't calculated."], "caution": "Some of these results are doubtful; see the notes after them.", "values": {"net_doping_per_cm3": [1e+18, 1e+19, 1e+20, 1e+21], "seebeck_coefficient_microvolt_per_K": {"300 K": [16, 76, 55, null], "600 K": [-7, 6, 69, null], "900 K": [-19, -13, 36, 49]}, "seebeck_coefficient_with_scattering_by_density_of_states_microvolt_per_K": {"300 K": [38, 49, 40, null], "600 K": [61, 63, 59, null], "900 K": [65, 65, 58, -44]}, "seebeck_coefficient_by_axis_microvolt_per_K": {"a": {"300 K": [16, 70, 56, null], "600 K": [-57, -40, 64, null], "900 K": [-72, -65, 10, 92]}, "b": {"300 K": [39, 91, 54, null], "600 K": [24, 35, 72, null], "900 K": [13, 17, 50, 39]}, "c": {"300 K": [-42, 37, 58, null], "600 K": [-60, -43, 63, null], "900 K": [-64, -57, 13, 50]}}, "conductivity_over_relaxation_time_1e18_per_ohm_m_s": {"300 K": [3.0, 3.4, 11, null], "600 K": [7.8, 7.9, 11, null], "900 K": [13, 13, 14, 36]}, "conductivity_over_relaxation_time_by_axis_1e18_per_ohm_m_s": {"a": {"300 K": [0.84, 0.99, 3.0, null], "600 K": [2.4, 2.4, 3.2, null], "900 K": [4.3, 4.3, 4.4, 13]}, "b": {"300 K": [5.7, 6.8, 24, null], "600 K": [15, 15, 23, null], "900 K": [23, 23, 27, 61]}, "c": {"300 K": [2.3, 2.4, 7.7, null], "600 K": [6.4, 6.4, 8.2, null], "900 K": [11, 11, 11, 32]}}, "undoped_seebeck_coefficient_microvolt_per_K": {"300 K": 7, "600 K": -9, "900 K": -19}, "undoped_seebeck_coefficient_with_scattering_by_density_of_states_microvolt_per_K": {"300 K": 36, "600 K": 61, "900 K": 65}, "undoped_seebeck_coefficient_by_axis_microvolt_per_K": {"a": {"300 K": 8, "600 K": -59, "900 K": -73}, "b": {"300 K": 31, "600 K": 22, "900 K": 12}, "c": {"300 K": -51, "600 K": -61, "900 K": -65}}, "undoped_conductivity_over_relaxation_time_1e18_per_ohm_m_s": {"300 K": 2.9, "600 K": 7.8, "900 K": 13}, "undoped_conductivity_over_relaxation_time_by_axis_1e18_per_ohm_m_s": {"a": {"300 K": 0.83, "600 K": 2.4, "900 K": 4.3}, "b": {"300 K": 5.7, "600 K": 15, "900 K": 23}, "c": {"300 K": 2.3, "600 K": 6.4, "900 K": 11}}, "undoped_carriers_of_each_sign_per_cm3": {"300 K": 8.3e+18, "600 K": 4e+19, "900 K": 8.8e+19}, "fermi_level_below_the_valence_band_top_eV": {"300 K": [0.02, 0.03, 0.13, null], "600 K": [0.04, 0.05, 0.12, null], "900 K": [0.07, 0.07, 0.13, 0.49]}, "conductivity_mass_in_electron_masses": {"300 K": [0.14, 0.15, 0.25, null], "600 K": [0.23, 0.24, 0.28, null], "900 K": [0.31, 0.31, 0.34, 0.79]}, "seebeck_mass_in_electron_masses": {"300 K": [0.45, 0.46, 0.41, null], "600 K": [0.44, 0.43, 0.41, null], "900 K": [0.42, 0.41, 0.4, 0.55]}, "highest_power_factor_over_relaxation_time_1e10_W_per_m_K2_s": {"300 K": 5.5, "600 K": 6.1, "900 K": 8.5}, "doping_at_that_power_factor_per_cm3": {"300 K": 4e+19, "600 K": 1e+20, "900 K": 1e+21}, "seebeck_coefficient_at_that_power_factor_microvolt_per_K": {"300 K": 94, "600 K": 66, "900 K": 49}, "with_a_coefficient_of_at_least_100_microvolt_per_K": {"highest_power_factor_over_relaxation_time_1e10_W_per_m_K2_s": {"300 K": 4.6}, "doping_at_that_power_factor_per_cm3": {"300 K": 2e+19}, "seebeck_coefficient_at_that_power_factor_microvolt_per_K": {"300 K": 100}}, "gap_of_these_bands_eV": 0.0}, "structure": {"cell": {"a": 7.071, "b": 4.122, "c": 7.917}, "sites": [["Y", "4c", 0.0307, 0.25, 0.1923], ["Pd", "4c", 0.1445, 0.25, 0.5627], ["As", "4c", 0.2488, 0.25, 0.8802]], "relaxed_in": "r²SCAN", "starting_structure": "a calculated one from the Alexandria database"}, "ground_state": {"method": "r²SCAN", "program": "dft", "energy_above_hull_meV_per_atom": 0, "magnetic_order": "none"}, "notes_on_the_results": {"notes": ["The undoped crystal's own electrons and holes change the coefficient by 10 μV/K or more up to 10¹⁹ per cm³ at 300 K, up to 10²⁰ at 600 K and up to 10²⁰ at 900 K, and the second set's often at heavier doping and lower temperature too. Those values, of which some even have their sign reversed, hang on the gap, and on giving electrons and holes the same relaxation time. r²SCAN can close a real gap. HSE06 gives these bands a gap of 0.02 eV.", "The bands have next to no gap or overlap, against a gap or overlap of under 0.05 eV without spin–orbit coupling. A narrow gap or an overlap can change much with the method, and these results with it.", "Within 0.3 eV of their top, the valence bands have maxima at a point near k = (0.27, 0, 0) (2 valleys) and at a point near k = (0, 0, 0.19) (2 valleys, 0.02 eV lower). Here k is in the reciprocal axes of the conventional cell. Valleys with a barrier of under 15 meV between them count as one.", "If the real crystal has a gap, even HSE06 may leave it too narrow or closed, since the structure was relaxed without one, which can move the bonds that set it.", "The undoped values hang on the gap, and the coefficient above all on the assumption that electrons and holes have the same relaxation time. At 600 and 900 K the two sets disagree even in its sign, so the bands alone don't settle it.", "A null Seebeck coefficient at one doping is where the Fermi level would lie over 0.5 eV beyond the gap, which wasn't calculated.", "The highest power factor is sought among the dopings of 10¹⁷ to 10²¹ per cm³ that give the coefficient the carriers' own sign, and leave the Fermi level within 0.5 eV of the gap. At 900 K it is still rising at one of those limits. At 300, 600 and 900 K its coefficient is under 100 μV/K in size, so the carriers' own conduction of heat would leave a poor thermoelectric.", "The remaining notes are on the crystal's structure and ground state.", "The ground state's bands, in r²SCAN, touch or overlap only slightly, and that functional can close a real gap."]}, "run_times": {"this_property": ["r²SCAN+SOC single point with band energies, 5 runs (12 atoms, 224 k-points): from 36 s (bands at 40 k-points) to 72 s (bands at 172 k-points) on 16 vCPUs (AMD EPYC), summing to 4.7 min.", "BoltzTraP2, band interpolation and Boltzmann transport (12 atoms, 9 bands, 546 irreducible k-points): 15 s on 4 vCPUs (AMD EPYC).", "BoltzTraP2, band interpolation and search for valleys (12 atoms, 9 bands, 546 irreducible k-points): 11 s on 4 vCPUs (AMD EPYC).", "Together these used 77 vCPU-minutes."]}}